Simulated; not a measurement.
{"formula": "Sc2TiTaN4", "space_group": "P2/m", "property": "electric field gradients and quadrupole couplings", "method": {"name": "r²SCAN", "program": "dft", "known_error": "In our tests on 74 crystals, 83 quadrupole couplings of various elements lay typically 10% from the measured ones, and within 25% four times in five, though small ones can be far off."}, "notes": ["The gradients are for atoms at rest. Vzz is the tensor's principal value of largest size. A coupling is the size of eQVzz/h, for the isotope's tabulated quadrupole moment Q (Stone, IAEA, INDC(NDS)-0833, 2021). A site's number counts its element's sites in the structure's order.", "Spin–orbit coupling is left out, which can move the gradients at and beside Ta. In our tests it moved some heavy elements' by next to nothing, and Bi's in Bi₂Se₃ by over half."], "caution": "Some of these results are doubtful; see the notes after them.", "structure": {"cell": {"a": 5.355, "b": 3.095, "c": 5.409, "beta": 109.21}, "sites": [["Sc", "1a", 0, 0, 0], ["Sc", "1e", 0.5, 0.5, 0], ["Ti", "1f", 0, 0.5, 0.5], ["Ta", "1g", 0.5, 0, 0.5], ["N", "2m", 0.2461, 0, 0.7384], ["N", "2n", 0.2522, 0.5, 0.2591]], "relaxed_in": "r²SCAN", "starting_structure": "a calculated one from the Alexandria database"}, "values": {"sites": {"Sc1": {"Vzz_1e21_V_per_m2": -0.26, "asymmetry": 0.85, "Vzz_axis": "at 70° to its shortest bond (to N)", "isotope": "45Sc", "quadrupole_coupling_size_MHz": 1.39, "highest_NQR_line_MHz": 0.274}, "Sc2": {"Vzz_1e21_V_per_m2": -0.17, "asymmetry": 0.35, "Vzz_axis": "at 75° to its shortest bond (to N)", "isotope": "45Sc", "quadrupole_coupling_size_MHz": 0.882, "highest_NQR_line_MHz": 0.187}, "Ti": {"Vzz_1e21_V_per_m2": -1.01, "asymmetry": 0.45, "isotope": "49Ti", "quadrupole_coupling_size_MHz": 6.0, "highest_NQR_line_MHz": 1.26}, "Ta": {"Vzz_1e21_V_per_m2": 3.82, "asymmetry": 0.89, "isotope": "181Ta", "quadrupole_coupling_size_MHz": 293, "highest_NQR_line_MHz": 57.4}, "N1": {"Vzz_1e21_V_per_m2": -0.35, "asymmetry": 0.34, "isotope": "14N", "quadrupole_coupling_size_MHz": 0.172, "highest_NQR_line_MHz": 0.144}, "N2": {"Vzz_1e21_V_per_m2": -0.28, "asymmetry": 0.55, "isotope": "14N", "quadrupole_coupling_size_MHz": 0.138, "highest_NQR_line_MHz": 0.123}}}, "ground_state": {"method": "r²SCAN", "program": "dft", "energy_above_hull_meV_per_atom": 60, "magnetic_order": "none"}, "notes_on_the_results": {"notes": ["At Ti, Ta, N1 and N2, a coarser mesh of k-points may change the gradient by up to a quarter, or by 0.04 × 10²¹ V/m² where it is small.", "Where the asymmetry is near 1, Vzz's sign and axis say little."]}, "run_times": {"this_property": ["r²SCAN single point with electric field gradients, 2 runs (8 atoms): 10 s (2,200 k-points) and 23 s (4,394 k-points) on 16 vCPUs (AMD EPYC)."]}}